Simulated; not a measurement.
{"formula": "Ce6Mg23Sb", "space_group": "Fm-3m", "property": "orbital make-up of the electronic states", "method": {"name": "r²SCAN, with Löwdin's projections of the states", "program": "our DFT code", "known_error": "In our tests on 61 crystals, our DFT code and VASP agreed within 0.05 eV on a centre and 1 point on a share nine times in ten, but another choice of orbitals often changes a share by 10 to 60% of itself, and typically moves a centre by 0.1 eV, or by 0.3 for an early metal's d and 0.7 for a metal's p."}, "notes": ["Our DFT code projects the states on free atoms' orbitals, made orthogonal by Löwdin's method, and our own script averages over energy, so counts and shares are approximate.", "A shell's centre is the mean energy of the middle 80% of its filled states, over all its element's atoms, and its marks are the means around their 10% and 90% points. Its count includes its share of the bonds, so a formally empty shell has one too.", "Energies are from the Fermi level, and states are counted down to −12 eV, or −17 for Ce 5d, Sb 5s and Sb 5p. A shell may have gaps between its marks, so its centre is a mean and needn't be a level. Weight in a distant band can pull a mark far out, and the centre too.", "Densities of states are of both spins, and are converged to about 5%, except beside narrow peaks and in dips. Those at the Fermi level are averaged over about 0.1 eV, so beside a steep edge they take in its tail.", "The d shell of Ce is wide enough to take in part of the neighbours' states, so its weight in the filled states and at the Fermi level can be too high.", "These states are calculated without spin–orbit coupling, which would split Ce 4f and Sb 5p.", "The remaining notes are on the crystal's structure and ground state.", "r²SCAN leaves the 4f electron of trivalent Ce at the Fermi level, which can make an insulator a metal. A partly filled 4f shell has several states in r²SCAN, and a calculation can end in one that is up to 0.1 eV per atom above the lowest.", "r²SCAN can give a metal moments that are too large, or that the real one lacks, and can choose the wrong order."], "caution": "Some of these results are doubtful; see the notes after them.", "values": {"filled_shells": {"Ce 5d": {"electrons_per_atom": 2.8, "centre_eV": -1.32, "lower_mark_eV": -3.4, "upper_mark_eV": -0.2}, "Ce 4f": {"electrons_per_atom": 1.1, "centre_eV": -0.53, "lower_mark_eV": -0.9, "upper_mark_eV": -0.3}, "Sb 5s": {"electrons_per_atom": 1.5, "centre_eV": -9.12, "lower_mark_eV": -9.2, "upper_mark_eV": -8.0}, "Sb 5p": {"electrons_per_atom": 3.7, "centre_eV": -2.37, "lower_mark_eV": -3.0, "upper_mark_eV": -1.3}}, "states_at_the_fermi_level_per_eV_per_atom": 0.71, "mean_states_per_eV_per_atom_in_ranges_from_the_fermi_level": {"−1.5 to 0 eV": 0.71, "−0.3 to 0 eV": 0.62, "0 to 0.3 eV": 0.6, "0 to 1.5 eV": 1.81}, "shares_at_the_fermi_level_percent": {"Ce 5d": 41, "Ce 4f": 11, "the rest": 47}, "states_at_the_fermi_level_per_eV_per_atom_of_its_element": {"Ce 5d": 1.44, "Ce 4f": 0.4, "Sb 5s": 0.011, "Sb 5p": 0.07}}, "structure": {"cell": {"a": 14.627}, "sites": [["Ce", "24e", 0.284, 0, 0], ["Mg", "4a", 0, 0, 0], ["Mg", "24d", 0, 0.25, 0.25], ["Mg", "32f", 0.1232, 0.1232, 0.1232], ["Mg", "32f", 0.3291, 0.3291, 0.3291], ["Sb", "4b", 0.5, 0.5, 0.5]], "relaxed_in": "r²SCAN", "starting_structure": "a measured one from the Crystallography Open Database"}, "ground_state": {"method": "r²SCAN", "program": "our DFT code", "energy_above_hull_meV_per_atom": 0, "magnetic_order": "ferrimagnetic", "kind_of_order_is_decided_in_this_method": false}, "notes_on_the_results": {"notes": ["Within 1.5 eV of the Fermi level the density of states, per eV and atom and averaged over about 0.1 eV, is highest (4.97) at +1.45 eV. Within 1.5 eV of the Fermi level it is lowest (0.40) at −1.45 eV.", "The rest of the states lies in shells that aren't named, such as most elements' outer s, or in no orbital, as between the atoms. At the Fermi level it is so large that the named shells are a poor description. Most metals' empty p shells aren't projected on, so their neighbours' counts and shares take in part of that weight.", "The remaining notes are on the crystal's structure and ground state.", "The magnetic order is undecided, since the lowest states are too close to rank with confidence.", "A further run with spin–orbit coupling ended with markedly other moments than the ground state's, which may or may not be the coupling's doing."]}, "run_times": {"this_property": ["Our DFT code, r²SCAN single point with density of states (30 atoms, 5×5×5 k-mesh, 8×8×8 k-mesh for the density of states, spin-polarised): 3.6 min on 16 vCPUs (AMD EPYC)."]}}